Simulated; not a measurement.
{"formula": "CH5SeSBr3", "space_group": "P1", "property": "effective masses", "method": {"name": "r²SCAN+rVV10 without spin–orbit coupling or phonons, as the bare bands' conductivity masses, averaged over each edge's carriers at 300 K", "program": "The DFT code and BoltzTraP2 26.3.1"}, "notes": ["A carrier's mass is the harmonic mean over directions.", "The distance to the next band is the least at one k-point, among the states within 0.1 eV of the edge.", "Coordinates of k are in the reciprocal axes of the conventional cell."], "caution": "Some of these results are doubtful; see the notes after them.", "values": {"electron_mass_mₑ": 0.21, "electron_masses_by_direction_mₑ": {"along a": 0.071, "along b": 9.0, "normal to the ab plane": 15}, "electron_density_of_states_mass_mₑ": 1.3, "effective_density_of_conduction_states_at_300_K_per_cm3": 3.7e+19, "conduction_bottom_at": "zone-boundary point k = (0.5, 0, 0)", "distance_to_the_next_conduction_band_eV": 0.2, "hole_mass_mₑ": 0.34, "hole_masses_by_direction_mₑ": {"at 3° from the normal to the bc plane": 0.13, "at 2° from [01−1]": 1.2, "at 7° from [011]": 8.0}, "hole_density_of_states_mass_mₑ": 0.9, "effective_density_of_valence_states_at_300_K_per_cm3": 2.1e+19, "valence_top_at": "zone-boundary point k = (0.5, 0.5, 0)", "distance_to_the_next_valence_band_eV": 0.13}, "structure": {"cell": {"a": 5.115, "b": 8.326, "c": 9.109, "alpha": 88.08, "beta": 89.08, "gamma": 89.94}, "sites": [["C", "1a", 0, 0, 0], ["C", "1a", -0.0092, 0.5841, 0.2732], ["H", "1a", -0.0058, 0.5171, 0.1729], ["H", "1a", 0.1665, 0.6564, 0.2822], ["H", "1a", 0.1711, 1.0755, 0.0129], ["H", "1a", 0.1974, 0.025, 0.7563], ["H", "1a", 0.1816, 0.3477, 0.3773], ["H", "1a", 0.7881, 0.3482, 0.3755], ["H", "1a", 0.8092, 0.0263, 0.7576], ["H", "1a", 0.816, 0.658, 0.2808], ["H", "1a", 1.0062, 0.8948, 0.0736], ["H", "1a", 0.8218, 0.0688, 0.0173], ["Se", "1a", 0.5241, 0.4733, 0.8383], ["Se", "1a", 0.464, 0.9546, 0.3698], ["S", "1a", -0.0173, 0.4445, 0.4293], ["S", "1a", 0.0017, 0.9265, 0.8143], ["Br", "1a", 0.0049, 1.0035, 0.4242], ["Br", "1a", 0.5016, 0.7198, -0.0105], ["Br", "1a", 0.4864, 0.2492, 0.2163], ["Br", "1a", 0.5055, 0.21, 0.6775], ["Br", "1a", 0.4818, 0.7149, 0.5375], ["Br", "1a", 0.9775, 0.4199, 0.8917]], "relaxed_in": "r²SCAN+rVV10", "starting_structure": "a calculated one from the Alexandria database"}, "ground_state": {"method": "r²SCAN+rVV10", "program": "dft", "energy_above_hull_meV_per_atom": 24, "magnetic_order": "none"}, "notes_on_the_results": {"notes": ["The gap of these bands, 0.37 eV, is well under HSE06's with spin–orbit coupling, 0.93, so a light band's mass is probably too light.", "The remaining notes are on the crystal's structure and ground state.", "The crystal's relaxation moved far from the starting structure.", "In r²SCAN+rVV10, a gap as narrow as this crystal's is often half the real one, or less."], "on_the_method": {"known_error": "These bands' gap is far from HSE06's, which our tests don't cover, and a light band's mass can then be off by a factor of two or more."}}, "run_times": {"this_property": ["r²SCAN+rVV10 single point with band energies, 5 runs (22 atoms, 60 k-points): from 12 s (bands at 74 k-points) to 57 s (bands at 280 k-points) on 16 vCPUs, summing to 2.8 min.", "BoltzTraP2, band interpolation and Boltzmann transport (22 atoms, 4 bands, 591 irreducible k-points): 5 s on 4 vCPUs (AMD EPYC).", "Together these used 44 vCPU-minutes."]}}